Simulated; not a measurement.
{"formula": "ZrRhAs", "space_group": "Pnma", "property": "optical response and colour of a metal", "method": {"name": "r²SCAN", "program": "dft", "known_error": "In our tests on 21 metals, its reflectance near 633 nm missed the measured one by 4 percentage points in the median, but by 19 to 28 in copper, TiN and AuAl₂, and in an earlier test by 38 in VN."}, "notes": ["The spectrum is that of independent particles, without local fields or spin–orbit coupling. The free electrons' damping isn't calculated, but taken as 0.1 eV. The transitions between bands are smeared by 0.1 eV, and their lifetimes, which would smooth peaks and dips, are left out.", "A reflectance is a flat surface's at normal incidence, and the colour is that of its mirror reflection in daylight. They and ε are means over polarisations. The film is free-standing and has that mean ε, and the sunlight is AM1.5G. The sphere is far smaller than the wavelength, and a value for a range is a mean over photon energy."], "caution": "Some of these results are doubtful; see the notes after them.", "structure": {"cell": {"a": 6.652, "b": 3.927, "c": 7.583}, "sites": [["Zr", "4c", 0.0278, 0.25, 0.185], ["Rh", "4c", 0.1413, 0.25, 0.5635], ["As", "4c", 0.2561, 0.25, 0.8793]], "relaxed_in": "r²SCAN", "starting_structure": "a calculated one from the Open Quantum Materials Database"}, "values": {"unscreened_plasma_energy_of_free_electrons_eV": null, "polarisation_of_plasmon_and_onset": "none, as they are those of the mean ε", "lowest_plasmon_eV": null, "interband_onset_eV": null, "reflectance_percent": {"450 nm": 50, "550 nm": 50, "633 nm": 54, "650 nm": 54}, "permittivity_at_633_nm": {"ε1": 7.1, "ε2": 24}, "interband_ε2": {"0.5 eV": 31, "0.75 eV": 23, "1 eV": 24, "1.25 eV": 31, "1.5 eV": 32, "2 eV": 23, "3 eV": 18, "5 eV": 9.3}, "colour_CIELAB": {"L*": 76, "a*": 1, "b*": 1, "C*": 1}, "sunlight_absorbed_by_an_opaque_piece_percent": 46, "daylight_through_a_10_nm_film_percent": 20, "width_of_hyperbolic_range_eV": 0.0, "absorption_of_a_small_sphere_in_water_um2_per_um3": {"400 to 700 nm": 11, "700 to 1350 nm": 3.0}, "mean_interband_ε2_from_800_to_2500_nm": 28}, "ground_state": {"method": "r²SCAN", "program": "dft", "energy_above_hull_meV_per_atom": 0, "magnetic_order": "none"}, "notes_on_the_results": {"notes": ["In this method it is a semimetal, whose few free carriers depend on how the Fermi level is smeared. Their plasma energy comes out about 1.0 eV (0.9 along a, 1.0 along b and 1.0 along c), which is too rough to count as a value, and the plasmon gets none either.", "Up to 8 eV, the mean ε₂ of the transitions between bands has a local peak of 33 at 1.4 eV. It is already over 1 at 0.3 eV, the lowest energy that is looked at, so no onset is given.", "At 633 nm, by axis, ε is −0.29 + 18i along a, 8.1 + 26i along b and 13 + 28i along c. Depending on the polarisation, it reflects 52% along a, 54% along b and 54% along c, a contrast of 2 points.", "The absorption of a small sphere of it in water has no strong, clear peak between 0.5 and 5 eV, but rises to 50 μm² per μm³ by 5 eV. The sphere's plasmon needs ε₁ near −3.5 and a small ε₂.", "From 2.89 eV to 5.41 eV, ε₁ is negative for one polarisation and positive for another, and that is the widest of several such stretches. But to count as hyperbolic it has to be larger in size than ε₂ in both, and no such range is 0.05 eV wide. Within that stretch it comes nearest at 4.13 eV, where ε is −0.04 + 13i along a, 1.6 + 9.7i along b and −1.9 + 12i along c.", "The remaining notes are on the crystal's structure and ground state.", "The ground state's bands, in r²SCAN, touch or overlap only slightly, and that functional can close a real gap."]}, "run_times": {"this_property": ["r²SCAN single point with independent-particle optics (12 atoms, 320 k-points, 160-point k-mesh for the optics, 188 bands, k·p interpolation between the k-points): 3.0 min on 4 vCPUs (AMD EPYC)."]}}